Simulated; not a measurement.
{"formula": "CaRhGe2", "space_group": "Immm", "property": "Bader charges", "method": {"name": "r²SCAN, with Bader's analysis of the density", "program": "our DFT code", "known_error": "In our tests on over 100 crystals, our DFT code's and VASP's mean charges of an element differed by 0.01 e in the median, and by about 0.3 e at most, in perchlorates, where our DFT code's match a calculation with all the electrons."}, "notes": ["Sites are numbered by element in the order of the structure's list, and are given only where an element's atoms differ by 0.05 e or more.", "A Bader charge is not an oxidation state: in a salt it's usually smaller, and in an alloy it also counts how the atoms share the space.", "Our own script averages the atoms' charges, and gives any maximum of the density on a bond between two like atoms of a non-metal or metalloid to those atoms.", "Electrons between the atoms, as in an electride, count as an atom's unless the density has a maximum there."], "values": {"mean_charges_e": {"Ca": 1.4, "Rh": -0.93, "Ge": -0.24}, "charges_of_unlike_sites_e": {"Ca1": 1.44, "Ca2": 1.36, "Ge1": -0.19, "Ge2": -0.57, "Ge3": -0.09}, "mean_basin_volumes_Å3": {"Ca": 13.4, "Rh": 21.6, "Ge": 21.0}}, "structure": {"cell": {"a": 4.404, "b": 8.857, "c": 15.8}, "sites": [["Ca", "4g", 0, 0.2446, 0], ["Ca", "4i", 0, 0, 0.206], ["Rh", "8l", 0, 0.2506, 0.3507], ["Ge", "4i", 0, 0, 0.4186], ["Ge", "4j", 0.5, 0, 0.0778], ["Ge", "8l", 0, 0.3488, 0.1955]], "relaxed_in": "r²SCAN", "starting_structure": "a calculated one, made by putting other elements into a structure from the Materials Project or the Crystallography Open Database and relaxing it with the learned potential PET-OMat"}, "ground_state": {"method": "r²SCAN", "program": "our DFT code", "energy_above_hull_meV_per_atom": 73, "magnetic_order": "none"}, "run_times": {"this_property": ["Our DFT code, r²SCAN single point with Bader charges (16 atoms, 288 k-points): 23 s on 16 vCPUs (Intel Xeon)."]}}